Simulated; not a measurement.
{"material": "amorphous P₀.₈Dy₀.₂O₁.₆₇N₀.₄₂ on GaN", "family": "amorphous insulators on GaN and silicon carbide", "design": {"channel": "GaN", "host": "P", "guest": "Dy", "share": 0.2, "nitrogen": 0.2}, "what": "one cell of amorphous P₀.₈Dy₀.₂O₁.₆₇N₀.₄₂", "formula": "Dy7N15O58P28", "method": "Quenched from the melt with the learned potential PET-MAD, which also gave the vibrations, and relaxed with its cell in r²SCAN (our DFT code). The gap with vibrations is from one snapshot, so its difference from the gap at rest is noisy. A gap is at Γ. It passes over one filled level for every 20 anions, and up to as many empty ones that are spread over fewer than ten atoms. The optical permittivity is from r²SCAN in VASP.", "check_against_measurements": {"summary": "Barriers for holes were compared with 18 photoemission values from three groups, mostly of simple oxides on GaN. A change of insulator within one group's values was 0.63 eV off, against 1.03 eV for predicting no change, but among the metal oxides alone it was hardly better than predicting no change. Barriers for electrons failed the same check (1.6 eV off, no better than no change), and oxynitrides, the interface's own dipole and the other properties are unchecked.", "properties": {"barrier for holes": {"bar": "missed, with an error in a change of 0.63 eV, where 0.5 was allowed and predicting no change gives 1.03", "least_change_taken_as_resolved": "0.65 eV"}}, "failed": {"barrier for electrons": "an error in a change of 1.63 eV, against a bar of 0.50 and 1.60 for predicting no change"}}, "known_limit": "Against 12 measured cases on GaN and SiC, ten of this method's conduction edges were within about 0.8 eV, as often high as low. MgO's was about 3 eV too low, and that of an oxide of Al and Ti 1.5 eV too high. So a change in the barrier for electrons between insulators was no better than predicting none. Where our DFT code holds a lanthanide's 4f shell in the core, it uses pslibrary's PAW files with an added f projector. That projector was set by agreement with VASP, so a repeat in VASP isn't wholly independent.", "caveats": ["The learned potential treated Dy as Y. DFT has Dy with its 4f shell in the core, so the edges leave out any 4f levels.", "By our own rule, a cell is partly crystallised if its cations' strongest Bragg peak is over half a perfect crystal's. Glassy ones have 0.15 to 0.4 of it, and some lie between.", "The hybrid's gaps of these glasses can miss those of real films by about 2 eV either way. Silica's is 9.9 eV against a measured 8.9 (Afanas'ev and Stesmans, 2000), and MgO's barriers on GaN are 2.3 eV for holes and 0.1 for electrons, against a measured 1.2 and 2.8 (Supardan and colleagues, 2019)."], "quench_ps": 14.7, "partly_crystallised": false, "density_g_cm3": 3.105, "optical_permittivity_zz": 2.411, "gap_ev": {"r2scan": 4.75, "hse06": 5.791, "dielectric_dependent_pbe0": 8.145, "dielectric_dependent_pbe0_with_vibrations": 7.184}, "cations": {"Dy": {"anions_around": 5.857, "median_bond_angstrom": 2.257}, "P": {"anions_around": 3.929, "median_bond_angstrom": 1.566}}, "largest_force_left_ev_angstrom": 0.054, "structure_from_learned_potential": {"lattice_angstrom": [[11.932, 0.0, 0.0], [0.0, 11.932, 0.0], [0.0, 0.0, 11.932]], "sites_fractional": [["P", 0.6711, 0.2688, 0.4288], ["O", 0.9043, 0.788, 0.2912], ["N", 0.1919, 0.1452, 0.6851], ["P", 0.233, 0.7727, 0.9938], ["P", 0.4093, 0.7899, 0.8311], ["P", 0.0709, 0.3869, 0.7777], ["O", 0.669, 0.8719, 0.9289], ["P", 0.1345, 0.9681, 0.0956], ["P", 0.8391, 0.4126, 0.7169], ["O", 0.9979, 0.5961, 0.2635], ["Dy", 0.7175, 0.5473, 0.5154], ["N", 0.1439, 0.3771, 0.664], ["O", 0.6488, 0.3805, 0.4868], ["P", 0.9392, 0.8367, 0.1736], ["P", 0.6788, 0.0584, 0.6823], ["P", 0.8991, 0.9669, 0.7405], ["O", 0.0001, 0.6585, 0.7084], ["O", 0.2385, 0.7598, 0.5917], ["P", 0.287, 0.3718, 0.0944], ["O", 0.0003, 0.0584, 0.7359], ["O", 0.8541, 0.5249, 0.7881], ["O", 0.3281, 0.7939, 0.0917], ["O", 0.5625, 0.0568, 0.9636], ["P", 0.1649, 0.1664, 0.1425], ["O", 0.3046, 0.8775, 0.2827], ["O", 0.0863, 0.0893, 0.0581], ["Dy", 0.5381, 0.3234, 0.7597], ["N", 0.6788, 0.7728, 0.2319], ["O", 0.5654, 0.2599, 0.1228], ["N", 0.2953, 0.7514, 0.8808], ["N", 0.6224, 0.4446, 0.0165], ["O", 0.8545, 0.91, 0.1187], ["O", 0.634, 0.6183, 0.659], ["O", 0.4984, 0.2969, 0.9295], ["P", 0.6656, 0.6517, 0.2863], ["O", 0.9628, 0.7387, 0.0982], ["O", 0.3627, 0.052, 0.8003], ["N", 0.4097, 0.4092, 0.0894], ["O", 0.0976, 0.2026, 0.2418], ["P", 0.9716, 0.5904, 0.8096], ["O", 0.2733, 0.6687, 0.2608], ["O", 0.0285, 0.1569, 0.5491], ["N", 0.0607, 0.4975, 0.8491], ["O", 0.5488, 0.8954, 0.1018], ["P", 0.0626, 0.9463, 0.3427], ["O", 0.9436, 0.6677, 0.4627], ["N", 0.0584, 0.9116, 0.202], ["O", 0.7975, 0.6131, 0.3309], ["O", 0.4641, 0.8748, 0.9128], ["Dy", 0.9565, 0.206, 0.3867], ["O", 0.1225, 0.9665, 0.5923], ["O", 0.9116, 0.8911, 0.64], ["Dy", 0.821, 0.7882, 0.9694], ["O", 0.3719, 0.0768, 0.3337], ["O", 0.8546, 0.4443, 0.5959], ["P", 0.3387, 0.7614, 0.2187], ["N", 0.2511, 0.246, 0.0847], ["O", 0.3936, 0.8434, 0.7135], ["O", 0.9455, 0.6551, 0.9152], ["O", 0.487, 0.4948, 0.7366], ["N", 0.4264, 0.6574, 0.606], ["O", 0.1682, 0.6722, 0.0298], ["P", 0.6851, 0.5361, 0.0878], ["N", 0.6271, 0.5563, 0.205], ["O", 0.1747, 0.0167, 0.3624], ["O", 0.198, 0.4564, 0.1112], ["O", 0.1424, 0.2932, 0.8432], ["O", 0.5546, 0.9359, 0.3081], ["P", 0.3363, 0.119, 0.7014], ["P", 0.572, 0.8476, 0.2221], ["P", 0.8703, 0.3685, 0.1517], ["P", 0.084, 0.0783, 0.6327], ["N", 0.3475, 0.2616, 0.7223], ["O", 0.7894, 0.2248, 0.4503], ["Dy", 0.0371, 0.5583, 0.0732], ["P", 0.2838, 0.0051, 0.2881], ["O", 0.9066, 0.9053, 0.8504], ["P", 0.5102, 0.6132, 0.6956], ["O", 0.7304, 0.36, 0.7483], ["P", 0.2148, 0.2777, 0.7201], ["O", 0.9448, 0.3389, 0.7567], ["O", 0.8969, 0.3472, 0.2735], ["O", 0.3829, 0.0894, 0.5878], ["Dy", 0.4991, 0.0137, 0.4684], ["O", 0.4099, 0.8534, 0.5074], ["O", 0.4674, 0.7588, 0.2357], ["P", 0.3647, 0.7734, 0.5945], ["O", 0.6062, 0.1563, 0.7057], ["N", 0.7919, 0.0496, 0.7404], ["O", 0.7236, 0.6357, 0.0195], ["O", 0.6658, 0.3032, 0.2965], ["O", 0.9657, 0.0228, 0.3632], ["O", 0.9705, 0.3702, 0.0758], ["O", 0.4982, 0.6931, 0.8103], ["P", 0.6742, 0.2267, 0.1882], ["O", 0.6353, 0.9756, 0.5997], ["O", 0.6922, 0.1085, 0.2098], ["O", 0.8142, 0.4861, 0.1262], ["P", 0.9218, 0.6608, 0.3389], ["P", 0.5255, 0.3583, 0.0365], ["Dy", 0.0584, 0.7854, 0.5816], ["N", 0.1598, 0.8879, 0.9996], ["N", 0.2361, 0.0406, 0.1641], ["O", 0.7758, 0.2801, 0.1164], ["O", 0.5834, 0.1818, 0.4516], ["O", 0.6112, 0.6444, 0.4008], ["O", 0.0766, 0.8402, 0.4045], ["P", 0.5696, 0.9357, 0.973]]}, "structure_after_r2scan": {"lattice_angstrom": [[11.74, -0.121, 0.202], [-0.121, 11.975, 0.267], [0.202, 0.267, 11.966]], "sites_fractional": [["P", 0.6665, 0.2782, 0.4347], ["O", 0.8916, 0.791, 0.2952], ["N", 0.1958, 0.143, 0.6736], ["P", 0.2306, 0.7843, 0.9917], ["P", 0.4145, 0.7941, 0.8258], ["P", 0.0839, 0.3863, 0.7623], ["O", 0.6822, 0.8614, 0.9284], ["P", 0.1296, 0.9743, 0.094], ["P", 0.8451, 0.4127, 0.7237], ["O", 0.9989, 0.6059, 0.2857], ["Dy", 0.7222, 0.5578, 0.5211], ["N", 0.161, 0.3752, 0.6488], ["O", 0.6522, 0.388, 0.4921], ["P", 0.9322, 0.8378, 0.175], ["P", 0.679, 0.0608, 0.6728], ["P", 0.8959, 0.9644, 0.7342], ["O", 0.9919, 0.6713, 0.7268], ["O", 0.2405, 0.766, 0.5968], ["P", 0.2883, 0.3758, 0.1005], ["O", 0.9963, 0.0594, 0.725], ["O", 0.8609, 0.5138, 0.8038], ["O", 0.3255, 0.8055, 0.0867], ["O", 0.583, 0.0498, 0.9517], ["P", 0.1579, 0.1703, 0.1359], ["O", 0.2996, 0.8815, 0.2764], ["O", 0.0814, 0.0945, 0.0538], ["Dy", 0.5415, 0.3175, 0.7648], ["N", 0.6703, 0.7656, 0.2317], ["O", 0.569, 0.2538, 0.1328], ["N", 0.2927, 0.7713, 0.8766], ["N", 0.6319, 0.4394, 0.0216], ["O", 0.8507, 0.9062, 0.1109], ["O", 0.6348, 0.6253, 0.6631], ["O", 0.5045, 0.2933, 0.9386], ["P", 0.6544, 0.6429, 0.2871], ["O", 0.963, 0.7386, 0.1079], ["O", 0.3508, 0.0399, 0.8006], ["N", 0.4156, 0.4039, 0.0971], ["O", 0.0883, 0.1983, 0.2369], ["P", 0.9796, 0.5828, 0.82], ["O", 0.2498, 0.6776, 0.2544], ["O", 0.0343, 0.1584, 0.5375], ["N", 0.0792, 0.4958, 0.827], ["O", 0.5495, 0.8884, 0.0939], ["P", 0.0529, 0.9438, 0.3443], ["O", 0.9088, 0.6707, 0.4735], ["N", 0.0497, 0.9162, 0.2037], ["O", 0.7893, 0.607, 0.3256], ["O", 0.4785, 0.8736, 0.901], ["Dy", 0.949, 0.2002, 0.3844], ["O", 0.1235, 0.9674, 0.5861], ["O", 0.9076, 0.8926, 0.634], ["Dy", 0.8355, 0.7786, 0.9666], ["O", 0.3686, 0.0784, 0.326], ["O", 0.8571, 0.4581, 0.6048], ["P", 0.3269, 0.7671, 0.2139], ["N", 0.2415, 0.2565, 0.0753], ["O", 0.4097, 0.8445, 0.7045], ["O", 0.9583, 0.6312, 0.9342], ["O", 0.4898, 0.4903, 0.7435], ["N", 0.4219, 0.6538, 0.614], ["O", 0.1688, 0.6784, 0.0285], ["P", 0.6862, 0.5336, 0.0916], ["N", 0.6187, 0.5508, 0.2056], ["O", 0.1676, 0.0146, 0.3585], ["O", 0.2047, 0.4621, 0.1283], ["O", 0.1494, 0.2886, 0.8295], ["O", 0.5478, 0.9325, 0.296], ["P", 0.3378, 0.1086, 0.6978], ["P", 0.5658, 0.8421, 0.217], ["P", 0.8747, 0.3728, 0.1542], ["P", 0.0864, 0.0789, 0.623], ["N", 0.3575, 0.2495, 0.7153], ["O", 0.7823, 0.2265, 0.4572], ["Dy", 0.0444, 0.5657, 0.103], ["P", 0.2791, 0.0079, 0.282], ["O", 0.9129, 0.8992, 0.8427], ["P", 0.5085, 0.6112, 0.7013], ["O", 0.7362, 0.3524, 0.7565], ["P", 0.2242, 0.2725, 0.7084], ["O", 0.9544, 0.338, 0.7491], ["O", 0.9025, 0.3496, 0.275], ["O", 0.389, 0.0742, 0.5879], ["Dy", 0.5023, 0.0166, 0.4562], ["O", 0.4197, 0.8483, 0.4992], ["O", 0.4553, 0.755, 0.2336], ["P", 0.3698, 0.7732, 0.594], ["O", 0.6058, 0.156, 0.6998], ["N", 0.7846, 0.0403, 0.7403], ["O", 0.7245, 0.6353, 0.0209], ["O", 0.668, 0.315, 0.3004], ["O", 0.9549, 0.0171, 0.3688], ["O", 0.9772, 0.3817, 0.0761], ["O", 0.4915, 0.6873, 0.8144], ["P", 0.6777, 0.2315, 0.202], ["O", 0.6419, 0.9886, 0.582], ["O", 0.6979, 0.1164, 0.2387], ["O", 0.8162, 0.4891, 0.134], ["P", 0.9078, 0.665, 0.3478], ["P", 0.5314, 0.3528, 0.043], ["Dy", 0.0572, 0.7881, 0.5879], ["N", 0.1529, 0.895, 0.0005], ["N", 0.2317, 0.0466, 0.1589], ["O", 0.7816, 0.2821, 0.1225], ["O", 0.57, 0.195, 0.4533], ["O", 0.5993, 0.6316, 0.4028], ["O", 0.0668, 0.8354, 0.4061], ["P", 0.5831, 0.9287, 0.9655]]}, "run_times": ["r²SCAN and HSE06 on the channel's crystal in our DFT code (4 atoms): 11 s on 16 vCPUs (Intel Xeon).", "melt, quench and vibrations of the glass with PET-MAD, 6 runs (108 atoms): 1,789 to 2,422 s each on 4 vCPUs (AMD EPYC).", "r²SCAN relaxation of the glass in our DFT code, 5 runs (108 atoms): 237 to 2,821 s each on 16 vCPUs (AMD EPYC, Intel Xeon).", "levels of the glass in our DFT code, once with HSE06 and twice with dielectric-dependent PBE0, 5 runs (108 atoms): 216 to 279 s each on 16 vCPUs (AMD EPYC).", "r²SCAN relaxation of the glass in our DFT code, with no result: 539 s on 16 vCPUs (AMD EPYC).", "melt and quench of the insulator on the channel with PET-MAD, 10 runs (300 atoms): 807 to 5,906 s each on 16 vCPUs (AMD EPYC, Intel Xeon).", "r²SCAN relaxation of the stack in our DFT code, 10 runs (390 atoms): 455 to 2,543 s each on 16 vCPUs (AMD EPYC, Intel Xeon)."]}